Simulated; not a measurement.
{"formula": "CeMnInCl6", "space_group": "P-31c", "property": "refractive index and optical absorption", "method": {"name": "r²SCAN+U+rVV10 by independent particles, moved to HSE06's gap, without excitons, local fields, phonons or spin–orbit coupling", "program": "dft", "known_error": "We have no test on magnets, and in our tests on 54 other crystals with direct gaps over 1.2 eV, it missed the refractive index measured below the gap by 3% on average."}, "notes": ["Spin–orbit coupling, which is left out, splits a partly filled f shell, and may change the gap and this spectrum markedly.", "The onsets share the error of HSE06's gap. In our tests on 44 magnetic insulators of 3d metals, HSE06 missed the measured gap, mostly an edge of absorption, by 0.7 eV on average, and was usually too wide.", "The remaining notes are on the crystal's structure and ground state.", "r²SCAN leaves the 4f electron of trivalent Ce at the Fermi level, which can make an insulator a metal. A partly filled 4f shell has several states in r²SCAN, and a calculation can end in one that is up to 0.1 eV per atom above the lowest.", "Beside the open 4f shell of trivalent Ce, Eu or Yb, the gap in r²SCAN+U+rVV10 usually opens at the 4f levels, and was 4 to 8 times too narrow in our tests on five oxides.", "r²SCAN+U+rVV10 can choose the wrong magnetic order, or give one to a crystal that really has none."], "caution": "The crystal's structure or ground state is in some doubt; see the notes after the results.", "values": {"refractive_index_at_long_wavelengths": 1.72, "electronic_permittivity": 2.95, "refractive_index_at_589_nm": 1.74, "refractive_index_at_589_nm_by_polarisation": {"across c": 1.75, "along c": 1.73}, "birefringence_at_long_wavelengths": 0.017, "birefringence_at_589_nm": 0.017, "abbe_number": 43, "onset_of_direct_absorption_at_1_per_μm_eV": 5.04, "onset_above_band_gap_eV": 1.05, "onset_of_direct_absorption_at_10_per_μm_eV": 6.73, "direct_absorption_at_589_nm_per_μm": 0, "efficiency_of_an_ideal_solar_cell_0.5_μm_thick_by_direct_absorption_percent": 0.0}, "structure": {"cell": {"a": 6.938, "c": 13.064}, "sites": [["Ce", "2c", "1/3", "2/3", 0.25], ["Mn", "2d", "2/3", "1/3", 0.25], ["In", "2b", 0, 0, 0], ["Cl", "12i", 0.0237, 0.383, 0.6354]], "relaxed_in": "r²SCAN+U+rVV10 (U = 1.7 eV on Mn)", "starting_structure": "a calculated one from the Alexandria database"}, "ground_state": {"method": "r²SCAN+U+rVV10", "program": "dft", "energy_above_hull_meV_per_atom": 77, "magnetic_order": "ferromagnetic", "kind_of_order_is_decided_in_this_method": false}, "notes_on_the_results": {"notes": ["Every transition is moved up by 2.80 eV, which makes the least direct gap 4.00 eV, as in HSE06. That is also its band gap. The spectrum's run in the DFT code moved the transitions up by 2.45 eV, and our own script moved them from there to HSE06's direct gap, keeping their dipoles and finding the change in ε₁ by the Kramers–Kronig relation.", "The transition across r²SCAN+U+rVV10's least direct gap, at M, is forbidden or nearly so: its Kane energy 2|p|²/m is under 0.01 eV. The first transition at that point whose mean Kane energy is 1 eV or more lies 2.90 eV higher.", "Direct absorption that is under 1 per μm, but can still matter in a thick piece, begins at the least direct gap of 4.00 eV.", "The polarisations' onsets lie close together: their spread, from where one reaches 1 per μm to where all do, is 0.04 eV.", "Up to 11 eV, the mean ε₂, smoothed by 0.1 eV, has peaks of 0.45 at 6.1 eV, 2.6 at 7.0 eV, 3.6 at 7.9 eV and 3.8 at 9.3 eV.", "The mean indices, the absorption, its onsets and the efficiency are from n and k averaged over the three principal polarisations, whose permittivities are the eigenvalues of the complex tensor. The electronic permittivity is the mean of those eigenvalues in the static limit, and so needn't be the mean index squared.", "The shift exceeds the gap that it corrects, so the strength of the absorption near the edge is uncertain. Where that absorption is strong, the index is uncertain too, even at long wavelengths. In a magnet one shift for all transitions is crude, and those within an ion's own shell, which colour many such crystals, are missing. r²SCAN+U+rVV10 misplaces the f levels of Ce, so the transitions from or to them are unreliable.", "The remaining notes are on the crystal's structure and ground state.", "The magnetic order is undecided, since the lowest states are too close to rank with confidence."]}, "run_times": {"this_property": ["HSE06 single point with band energies (18 atoms, 18 k-points, bands at 3 k-points, spin-polarised): 6.2 min on 16 vCPUs (Intel Xeon).", "HSE06 single point with band energies (18 atoms, 18 k-points, bands at 3 k-points, spin-polarised): 1.9 min on 32 vCPUs (Intel Xeon).", "PBEsol+U single point (18 atoms, 12 k-points, spin-polarised): 39 s on 4 vCPUs (Intel Xeon).", "PBEsol+U single point (18 atoms, 12 k-points, spin-polarised): 14 s on 16 vCPUs (Intel Xeon).", "PBEsol+U search for the lowest filling of the orbitals (18 atoms, 12 k-points, spin-polarised, light settings): 3.4 min on 4 vCPUs (Intel Xeon).", "r²SCAN+U+rVV10 single point with independent-particle optics, 2 runs (18 atoms, 96 k-points, spin-polarised): 1.8 min (1 k-point for the optics, 63 empty bands) and 13 min (130 empty bands, k·p interpolation between the k-points) on 16 vCPUs (Intel Xeon).", "Together these used 7.1 vCPU-hours.", "Of these, the runs added for a hybrid functional (methods run: HSE06, PBEsol+U) used 3.0 vCPU-hours.", "Of these, the runs added for an absorption spectrum (methods run: r²SCAN+U+rVV10) used 4.1 vCPU-hours.", "A calculation may also rest on runs that weren't added for it."]}}